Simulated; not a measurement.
{"formula": "CaMg2Sn3", "space_group": "Cmmm", "property": "plasma frequency and Fermi velocity", "method": {"name": "r²SCAN", "program": "The DFT code and BoltzTraP2 26.3.1", "known_error": "In our tests on 28 metals, its plasma frequencies missed the measured ones by 13% in the median and were mostly too high, most of all in the magnets Fe and FeSn, at 1.7 and 2.6 times the measured."}, "notes": ["BoltzTraP2 interpolated the bands from 602 irreducible k-points. The sums over the Fermi surface are at 300 K, without spin–orbit coupling. The plasma frequency is Drude's, unscreened. All electrons are taken to have one mean free path λ, which isn't calculated. Correlations that make electrons heavier are left out."], "structure": {"cell": {"a": 4.764, "b": 14.11, "c": 4.407}, "sites": [["Ca", "2a", 0, 0, 0], ["Mg", "4i", 0, 0.3273, 0], ["Sn", "2c", 0.5, 0, 0.5], ["Sn", "4j", 0, 0.1702, 0.5]], "relaxed_in": "r²SCAN", "starting_structure": "a calculated one from the Alexandria database"}, "values": {"plasma_frequency_eV": 6.89, "rms_fermi_velocity_1e5_m_per_s": 11.0, "resistivity_times_mean_free_path_1e-16_ohm_m2": 12.1, "lowest_plasma_frequency_eV": 5.23, "highest_plasma_frequency_eV": 7.85, "resistivity_times_mean_free_path_along_best_axis_1e-16_ohm_m2": 9.88, "resistivity_times_mean_free_path_along_worst_axis_1e-16_ohm_m2": 17.5}, "ground_state": {"method": "r²SCAN", "program": "dft", "energy_above_hull_meV_per_atom": 104, "magnetic_order": "none"}, "notes_on_the_results": {"notes": ["The plasma frequency is 7.85 eV along a, 7.32 along b and 5.23 along c, with a root mean square of 6.89. On their own k-mesh, these sums have 0.37 states per eV and atom at the Fermi level.", "The resistivity times λ is 9.88 × 10⁻¹⁶ Ω m² along a, 11.1 along b and 17.5 along c, with a harmonic mean of 12.1."]}, "run_times": {"this_property": ["r²SCAN single point with band energies (6 atoms, 288 k-points, bands at 98 k-points): 17 s on 4 vCPUs (AMD EPYC).", "r²SCAN single point with band energies, 4 runs (6 atoms, 288 k-points): from 7 s (bands at 261 k-points) to 11 s (bands at 602 k-points) on 16 vCPUs (AMD EPYC), summing to 36 s.", "BoltzTraP2, band interpolation and Boltzmann transport, 3 runs (6 atoms, 5 bands): from 13 s (602 irreducible k-points) to 15 s (261 irreducible k-points) on 4 vCPUs (AMD EPYC), summing to 42 s.", "Together these used 14 vCPU-minutes."]}}